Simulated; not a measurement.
{"formula": "Ba4Sc3UO12", "space_group": "Im-3m", "property": "band gap", "method": {"name": "HSE06, without phonons or spin–orbit coupling", "program": "The DFT code, with its own PAW data", "known_error": "We have no test on such magnets, and in our tests on 44 magnetic insulators of 3d metals HSE06 missed the measured gap by 0.7 eV on average."}, "notes": ["Spin–orbit coupling, which is left out, may narrow this gap, as it does those of UO₃'s forms by 0.4 to 1.0 eV (Wei et al., 2025).", "Without it, HSE06's gaps for four of those are 0.3 to 1.3 eV wider than the measured ones.", "HSE06 with spin–orbit coupling isn't set up here for magnets.", "The remaining notes are on the crystal's structure and ground state.", "Without a U, r²SCAN can turn an insulating oxide or halide with moments into a metal.", "r²SCAN can give a metal moments that are too large, or that the real one lacks, and can choose the wrong order."], "caution": "The crystal's structure or ground state is in some doubt; see the notes after the results.", "structure": {"cell": {"a": 8.409}, "sites": [["Ba", "8c", 0.25, 0.25, 0.25], ["Sc", "6b", 0, 0.5, 0.5], ["U", "2a", 0, 0, 0], ["O", "12d", 0.25, 0, 0.5], ["O", "12e", 0.2453, 0, 0]], "relaxed_in": "r²SCAN", "starting_structure": "a calculated one from the Alexandria database"}, "values": {"band_gap_eV": 0.35, "gap_type": null, "least_direct_gap_eV": null, "band_gap_with_spin_orbit_eV": null, "sizes_of_the_largest_moments_within_atomic_spheres_μB": {"O": 0.25}}, "ground_state": {"method": "r²SCAN", "program": "dft", "energy_above_hull_meV_per_atom": 50, "band_gap_eV": 0.0, "band_gap_with_spin_orbit_eV": 0.0, "magnetic_order": "ferromagnetic"}, "notes_on_the_results": {"notes": ["By itself the majority spin has a gap of 3.20 eV, and the minority spin one of 0.35.", "The band edges were sought over the whole zone, but the least direct gap wasn't.", "HSE06's state is the lowest that the DFT code found in a search among other orbitals, spin states and valences, in the ground state's cell and magnetic order.", "It lies 9.8 meV per atom below the state that HSE06 reaches without a search, which has no gap.", "Atoms of O whose moments are alike in size in r²SCAN, at about 0.14 μB, have from 0.00 to 0.25 μB in it.", "Its electrons have less symmetry than the structure, which wasn't relaxed in that state.", "A distortion would probably widen the gap.", "The search can miss a lower state, and doesn't try orders of the charges or orbitals that need a larger cell.", "The gap is from a k-mesh of 64 points, and changes by under 1% on one of 216.", "The remaining notes are on the crystal's structure and ground state.", "The ground state's Fermi level lies less than 0.1 eV below a gap of about 1.5 eV, with 1 hole between them for every 20 atoms. A functional without exact exchange, or a high symmetry, can spread out a carrier that the real crystal traps."]}, "run_times": {"this_property": ["HSE06 single point (20 atoms, 4×4×4 k-mesh, spin-polarised): 52 s on 16 vCPUs (Intel Xeon).", "HSE06 search for a lower state of the electrons (20 atoms, 4×4×4 k-mesh, spin-polarised): 11 min on 16 vCPUs (Intel Xeon).", "HSE06 single point with a search for the band edges (20 atoms, 4×4×4 k-mesh, spin-polarised): 47 s on 16 vCPUs (Intel Xeon).", "HSE06 single point with a search for the band edges, on a denser k-mesh (20 atoms, 6×6×6 k-mesh, spin-polarised): 2.5 min on 16 vCPUs (Intel Xeon).", "Together these used 4.0 vCPU-hours."]}}